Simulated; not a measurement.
{"formula": "Cu2CdGeS4", "space_group": "Pmn2_1", "property": "relaxed structure and ground state", "method": {"name": "r²SCAN", "program": "VASP 6.6.1", "in_general": "The crystal is relaxed with density functional theory in VASP, a plane-wave PAW code, using r²SCAN, a meta-GGA functional, with spin. DFT starts from a learned potential's guess (PET-MAD or PET-OMat) where that lies near the starting structure, and from the starting structure too where the guess goes far. A few collinear magnetic orders are tried wherever a moment survives, and the relaxation keeps the starting symmetry unless such an order lowers it. All this is at 0 K, for perfectly ordered crystals, without zero-point energy, spin–orbit coupling, a Hubbard U or long-range dispersion forces. VASP gives the energies, forces and stresses, and our own optimiser moves the atoms and the cell, with the stress corrected for the finite cutoff."}, "structure": {"cell": {"a": 7.695, "b": 6.536, "c": 6.291}, "sites": [["Cu", "4b", 0.249, 0.1719, 0], ["Cd", "2a", 0, 0.3423, 0.498], ["Ge", "2a", 0, 0.6772, 0.9955], ["S", "2a", 0, 0.3445, 0.9023], ["S", "2a", 0, 0.7046, 0.3525], ["S", "4b", 0.2306, 0.8449, 0.8627]], "relaxed_in": "r²SCAN", "starting_structure": "a measured one from the Crystallography Open Database", "before_relaxation": {"space_group": "Pmn2_1", "cell": {"a": 7.692, "b": 6.555, "c": 6.299}, "sites": [["Cu", "4b", 0.248, 0.176, 0], ["Cd", "2a", 0, 0.348, 0.495], ["Ge", "2a", 0, 0.679, 0.99], ["S", "2a", 0, 0.351, 0.894], ["S", "2a", 0, 0.699, 0.338], ["S", "4b", 0.226, 0.844, 0.859]]}}, "values": {"volume_Å3_per_atom": 19.77, "density_g_per_cm3": 4.62, "formation_energy_eV_per_atom": -0.524, "cohesive_energy_eV_per_atom": 3.58, "band_gap_eV": 0.79, "least_direct_gap_eV": 0.79, "magnetic_order": "none"}, "measured": ["Measured at an unlisted temperature: a = 7.692 Å, b = 6.555 Å and c = 6.299 Å (Parthé et al., Acta Crystallographica B 25, 1164, 1969; COD 2107119). The relaxed volume is 0.4% smaller. In the measured cell, the relaxed fractional coordinates put every atom within 0.08 Å of its measured place."], "notes_on_the_results": {"notes": ["Relaxed Cu₂CdGeS₄: space group Pmn2_1, 16 atoms in the primitive cell, 19.77 Å³ per atom, 4.62 g/cm³", "Neighbours: Cu has 4 S (2 at 2.29 and 2 at 2.31 Å) [CuS₄ tetrahedron, angles 103 to 115°]. Cd has 4 S (2 at 2.54 and 2 at 2.55 Å) [CdS₄ tetrahedron]. Ge has 4 S at 2.25 Å [GeS₄ tetrahedron, angles 104 to 112°]. S1 has 1 Ge at 2.25 Å, 2 Cu at 2.31 Å and 1 Cd at 2.54 Å. S2 has 1 Ge at 2.25 Å, 2 Cu at 2.29 Å and 1 Cd at 2.54 Å. S3 has 1 Ge at 2.25 Å, 2 Cu at 2.29 and 2.31 Å and 1 Cd at 2.55 Å. The shortest Cu–Cd distance is 3.72 Å, Cu–Ge 3.76 Å, Cd–Ge 3.82 Å and Cu–Cu 3.83 Å.", "Formation energy: −0.524 eV per atom, from fcc Cu (space group Fm-3m), hcp Cd (space group P6_3/mmc), Ge (space group Fd-3m) and orthorhombic S₈ (space group Fddd).", "Magnetism: no moments survive from a start with parallel spins.", "Band gap (r²SCAN): 0.79 eV, direct, at Γ."]}, "run_times": {"this_calculation": ["VASP, r²SCAN single point, 3 runs (16 atoms): from 3.5 min (3×3×3 k-mesh, spin-polarised, light settings) to 6.8 min (72 k-points) on 4 vCPUs (Intel Xeon), summing to 17 min.", "The learned potential PET-OMat, finite-difference Hessian to precondition DFT's relaxation (16 atoms): 8 s on 4 vCPUs (Intel Xeon).", "VASP, r²SCAN relaxation (16 atoms, 36 k-points, 3 steps): 4.8 min on 16 vCPUs (AMD EPYC).", "VASP, r²SCAN single point with band energies (16 atoms, 72 k-points, bands at 99 k-points): 7.8 min on 16 vCPUs (AMD EPYC).", "Together these used 4.5 vCPU-hours."]}}